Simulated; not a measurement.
{"formula": "ZrPtGe", "space_group": "Pnma", "property": "Seebeck coefficient against doping and temperature", "of": {"carriers": "holes"}, "method": {"name": "Boltzmann equation at a constant relaxation time, on r²SCAN's bands with spin–orbit coupling", "program": "The DFT code and BoltzTraP2 26.3.1", "known_error": "In our tests on six undoped semimetals at 300 K, it had the wrong sign in four, and missed the measured coefficients by 9 to 177 μV/K. In later tests with the DFT code on ScAs and WSi₂, whose bands overlap by over 1 eV, it had the right signs, and missed their small coefficients by up to 7 μV/K. Our only test on a doped crystal whose bands overlap by over 0.1 eV in r²SCAN was Cu₃SbSe₄, which is really a semiconductor, and there it missed measured coefficients by up to 340 μV/K."}, "notes": ["BoltzTraP2 interpolated the bands from 681 k-points that symmetry leaves distinct, and misses further points near the edges by about 3 meV.", "Each mass is that of one parabolic band with as many holes and the same conductivity or Seebeck coefficient. Those are of the holes alone, and count the undoped crystal's own among them.", "The values without an axis are for grains of all orientations side by side.", "While one sign of carrier conducts, the coefficient depends on how the relaxation time changes with energy, and not on its length. The second set of values has scattering in proportion to the density of states, which in doped crystals missed measurements by more, nearly always falling short, and sometimes had the wrong sign. Among undoped semimetals it had the measured sign in CoSi, NbP, NbAs, TaAs and ScAs, but on r²SCAN's bands not in Fe₂VAl.", "Doping only moves the Fermi level in the static crystal's bands, which is crude at 10²¹ per cm³. Phonon drag and polarons are left out, and whether the crystal can be so doped or so heated isn't calculated.", "The remaining notes are on the crystal's structure and ground state.", "A real form can lie above another if it is made at high pressure or temperature. DFT can also misrank two forms, as r²SCAN puts rutile above anatase, and hcp Co above bcc."], "caution": "Some of these results are doubtful; see the notes after them.", "values": {"net_doping_per_cm3": [1e+18, 1e+19, 1e+20, 1e+21], "seebeck_coefficient_microvolt_per_K": {"300 K": [-27, -25, 1, 59], "600 K": [-21, -19, -1, 76], "900 K": [-21, -20, -10, 63]}, "seebeck_coefficient_with_scattering_by_density_of_states_microvolt_per_K": {"300 K": [-18, -17, -18, -24], "600 K": [-34, -35, -37, -41], "900 K": [-35, -35, -37, -45]}, "seebeck_coefficient_by_axis_microvolt_per_K": {"a": {"300 K": [27, 27, 34, 55], "600 K": [54, 55, 65, 79], "900 K": [50, 51, 59, 86]}, "b": {"300 K": [-40, -39, -17, 53], "600 K": [-46, -44, -30, 71], "900 K": [-41, -41, -32, 53]}, "c": {"300 K": [-66, -64, -18, 69], "600 K": [-47, -46, -24, 79], "900 K": [-47, -46, -36, 51]}}, "conductivity_over_relaxation_time_1e18_per_ohm_m_s": {"300 K": [15, 15, 14, 33], "600 K": [20, 20, 20, 30], "900 K": [26, 26, 26, 31]}, "conductivity_over_relaxation_time_by_axis_1e18_per_ohm_m_s": {"a": {"300 K": [13, 13, 15, 36], "600 K": [15, 15, 17, 32], "900 K": [19, 19, 20, 30]}, "b": {"300 K": [20, 20, 18, 31], "600 K": [27, 27, 25, 31], "900 K": [35, 35, 34, 36]}, "c": {"300 K": [11, 11, 8.9, 31], "600 K": [18, 18, 17, 26], "900 K": [25, 25, 24, 26]}}, "undoped_seebeck_coefficient_microvolt_per_K": {"300 K": -27, "600 K": -21, "900 K": -22}, "undoped_seebeck_coefficient_with_scattering_by_density_of_states_microvolt_per_K": {"300 K": -18, "600 K": -34, "900 K": -34}, "undoped_seebeck_coefficient_by_axis_microvolt_per_K": {"a": {"300 K": 27, "600 K": 54, "900 K": 50}, "b": {"300 K": -40, "600 K": -46, "900 K": -42}, "c": {"300 K": -66, "600 K": -48, "900 K": -48}}, "undoped_conductivity_over_relaxation_time_1e18_per_ohm_m_s": {"300 K": 15, "600 K": 20, "900 K": 26}, "undoped_conductivity_over_relaxation_time_by_axis_1e18_per_ohm_m_s": {"a": {"300 K": 13, "600 K": 15, "900 K": 19}, "b": {"300 K": 20, "600 K": 27, "900 K": 35}, "c": {"300 K": 11, "600 K": 18, "900 K": 25}}, "undoped_carriers_of_each_sign_per_cm3": {"300 K": 9.4e+19, "600 K": 1.8e+20, "900 K": 3.4e+20}, "fermi_level_below_the_valence_band_top_eV": {"300 K": [0.17, 0.17, 0.2, 0.32], "600 K": [0.16, 0.16, 0.18, 0.29], "900 K": [0.15, 0.15, 0.16, 0.27]}, "conductivity_mass_in_electron_masses": {"300 K": [0.37, 0.37, 0.44, 0.87], "600 K": [0.58, 0.59, 0.64, 1.0], "900 K": [0.89, 0.9, 0.93, 1.2]}, "seebeck_mass_in_electron_masses": {"300 K": [0.53, 0.54, 0.7, 2.1], "600 K": [0.97, 0.99, 1.1, 1.8], "900 K": [1.4, 1.4, 1.4, 1.7]}, "highest_power_factor_over_relaxation_time_1e10_W_per_m_K2_s": {"300 K": 12, "600 K": 17, "900 K": 12}, "doping_at_that_power_factor_per_cm3": {"300 K": 8e+20, "600 K": 1e+21, "900 K": 1e+21}, "seebeck_coefficient_at_that_power_factor_microvolt_per_K": {"300 K": 66, "600 K": 76, "900 K": 63}, "overlap_of_these_bands_eV": 0.24}, "structure": {"cell": {"a": 6.694, "b": 3.987, "c": 7.699}, "sites": [["Zr", "4c", 0.0271, 0.25, 0.1831], ["Pt", "4c", 0.1443, 0.25, 0.5642], ["Ge", "4c", 0.2543, 0.25, 0.8791]], "relaxed_in": "r²SCAN", "starting_structure": "a measured one from the Crystallography Open Database"}, "ground_state": {"method": "r²SCAN", "program": "dft", "energy_above_hull_meV_per_atom": 58, "magnetic_order": "none"}, "notes_on_the_results": {"notes": ["The undoped crystal's own electrons and holes change the coefficient by 10 μV/K or more up to 10²⁰ per cm³ at 300 K, up to 10²¹ at 600 K and up to 10²¹ at 900 K, and the second set's often at heavier doping and lower temperature too. Those values, of which some even have their sign reversed, hang on the overlap, and on giving electrons and holes the same relaxation time. HSE06 gives these bands no gap.", "The bands have an overlap of 0.24 eV, against an overlap of 0.33 eV without spin–orbit coupling. A narrow gap or an overlap can change much with the method, and these results with it.", "Within 0.3 eV of their top, the valence bands have maxima at a point near k = (0.37, 0, 0) (2 valleys), at a point near k = (0, 0, 0.35) (2 valleys, 0.20 eV lower) and at a point near k = (0.33, 0.14, 0.31) (8 valleys, 0.26 eV lower). Here k is in the reciprocal axes of the conventional cell. Valleys with a barrier of under 15 meV between them count as one.", "If the real crystal has a gap, even HSE06 may leave it too narrow or closed, since the structure was relaxed without one, which can move the bonds that set it.", "The undoped values hang on the overlap, and the coefficient above all on the assumption that electrons and holes have the same relaxation time.", "The highest power factor is sought among the dopings of 10¹⁷ to 10²¹ per cm³ that give the coefficient the carriers' own sign, and leave the Fermi level within 0.5 eV of the overlap. At 600 and 900 K it is still rising at one of those limits. At 300, 600 and 900 K its coefficient is under 100 μV/K in size, so the carriers' own conduction of heat would leave a poor thermoelectric.", "The remaining notes are on the crystal's structure and ground state.", "The crystal lies 58 meV per atom above another structure of this formula, one built by analogy with a form of TiPtGe, in space group F-43m."]}, "run_times": {"this_property": ["r²SCAN+SOC single point with band energies, 6 runs (12 atoms, 270 k-points): from 38 s (bands at 45 k-points) to 61 s (bands at 167 k-points) on 16 vCPUs (AMD EPYC), summing to 5.3 min.", "BoltzTraP2, band interpolation and Boltzmann transport (12 atoms, 12 bands, 681 irreducible k-points): 31 s on 4 vCPUs (AMD EPYC).", "BoltzTraP2, band interpolation and search for valleys (12 atoms, 12 bands, 681 irreducible k-points): 23 s on 4 vCPUs (AMD EPYC).", "Together these used 89 vCPU-minutes."]}}